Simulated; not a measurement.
{"material": "amorphous Bi₅₃Hf₂₄Pb₁₄Ti₉ oxide", "family": "optical oxide films and glasses", "design": {"base": "Bi", "second": "Pb", "second_percent": 14, "third": "Hf", "third_percent": 24, "fourth": "Ti", "fourth_percent": 9}, "nominal_atomic_percent": {"Bi": 20.42, "Hf": 9.25, "O": 61.46, "Pb": 5.39, "Ti": 3.47}, "method": "The learned potential PET-MAD-S 1.6 cooled 6 melts of about 98 atoms (starting temperature 4300 to 4500 K) at 95 to 99 K/ps, with its pressure corrected to DFT's, to 45% of their starting temperature, and then to 300 K in a few ps. r²SCAN+rVV10 then relaxed each glass's atoms and volume at 0 K. Springs kept the hot anions from pairing. So fast a quench leaves more disorder than a real glass has, and the composition may really crystallise or unmix. VASP then calculated the cells in r²SCAN+rVV10 at one k-point, without spin. A cell counts as relaxed if no force is over 0.15 eV/Å. A learned potential proposes how the ions follow a strain or a field, and directions in which it slides are pinned. That can leave one cell's modulus a fifth too high. The moduli are Voigt's averages, an upper bound. Neighbours are counted within 1.32 times the cation's usual distance to its three nearest anions, and their means are over the cations. The mean bond length averages each kind of bond's median. The formation energy is from the elements' crystals and molecules, whose runs had their own cutoff and k-meshes, with no correction. The electrons' responses are plain r²SCAN's. The spectrum is of independent electrons on a finer mesh, with the empty bands raised by HSE06's shift. Tauc's line is fitted where α is 30,000 to 200,000 per cm, and no gap is given where it ends well below the cells' lowest transitions. The index is at 633 nm, from ε∞ in a finite field, with that spectrum's dispersion.", "check_against_measurements": {"summary": "Against measurements on dense films and bulk glasses of oxides and oxynitrides, this method's mean error, and its root-mean-square error in a change, were: density 1% low and 5% (45 cases); Young's modulus 18% low and 21% (29 cases); index 1% high and 3% (34 cases); dielectric constant κ 3% low and 37% (76 cases); Tauc gap 13% low and 23% (31 cases, and 1 with no value). Over amorphous materials of all sorts, they were 1% high and 2% for 50 bond lengths, and 1% high and 13% for 53 coordination numbers. No formation energy or thermal conductivity was compared.", "properties": {"density": {"bar": "met", "least_change_taken_as_resolved": "12%"}, "Young's modulus": {"bar": "missed, with an error in a change of 21% (23% among films), against a bar of 11% and 64% for predicting no change", "least_change_taken_as_resolved": "26%"}, "refractive index": {"bar": "missed, with an error in a change of 4.1% among films, against a bar of 3.5% and 19% for predicting no change", "least_change_taken_as_resolved": "7%"}, "dielectric constant κ": {"bar": "missed, with an error in a change of 37% (45% among films), against a bar of 15% and 90% for predicting no change", "least_change_taken_as_resolved": "57%"}, "Tauc gap": {"bar": "missed, with an error in a change of 23%, against a bar of 9% and 39% for predicting no change", "least_change_taken_as_resolved": "26%"}, "mean bond length": {"bar": "missed, with an error in a change of 2.7% among films, against a bar of 2% and 22% for predicting no change", "least_change_taken_as_resolved": "4%"}, "mean coordination number": {"bar": "missed, with an error in a change of 13% (15% among films), against a bar of 10% and 69% for predicting no change", "least_change_taken_as_resolved": "17%"}}}, "density_g_per_cm3": {"mean": 8.216, "standard_error": 0.076, "cells": 6}, "youngs_modulus_gpa": {"mean": 55.935, "standard_error": 4.434, "cells": 6}, "mean_coordination": {"mean": 5.278, "standard_error": 0.068, "cells": 6}, "mean_bond_length_angstrom": {"mean": 2.22, "standard_error": 0.006, "cells": 6}, "formation_energy_ev_per_atom": {"mean": -2.159, "standard_error": 0.015, "cells": 6}, "reuss_lower_bound_on_youngs_modulus_gpa": 49.991, "neighbours": {"Bi": {"O": {"number": 5.042, "median_distance_angstrom": 2.281}}, "Hf": {"O": {"number": 6.13, "median_distance_angstrom": 2.099}}, "O": {"Bi": {"number": 1.671, "median_distance_angstrom": 2.281}, "Hf": {"number": 0.914, "median_distance_angstrom": 2.099}, "Pb": {"number": 0.436, "median_distance_angstrom": 2.451}, "Ti": {"number": 0.287, "median_distance_angstrom": 1.898}}, "Pb": {"O": {"number": 4.938, "median_distance_angstrom": 2.451}}, "Ti": {"O": {"number": 4.952, "median_distance_angstrom": 1.898}}}, "notes_on_the_results": {"remarks": ["Cell 1 gave no response to a field. The electrons didn't reach self-consistency.", "Cell 3 gave no response to a field. Its Born charges missed their sum rule by over 0.1 e an atom, as a stalled run's can, and it is left out.", "Cell 4 gave no response to a field. The electrons didn't reach self-consistency.", "HSE06's highest filled and lowest empty levels at Γ, which may be a defect's, lie 3.32, 3.31, 3.45, 3.53 eV apart in the cells. It puts the six levels on each side of the gap 0.73 eV further apart, on average, than r²SCAN does."]}, "run_times": ["melt and quench on the learned potential PET-MAD-S 1.6 (with VASP's single points, to correct its pressure), 6 runs (96 to 99 atoms): 6,926 to 16,903 s each on 4 vCPUs (AMD EPYC).", "r²SCAN+rVV10 relaxation in VASP, 6 runs (96 to 99 atoms): 633 to 4,868 s each on 16 vCPUs (AMD EPYC, Intel Xeon).", "r²SCAN response to a field in VASP, with no result, 2 runs: 12,154 to 19,365 s each on 16 vCPUs (AMD EPYC).", "r²SCAN+rVV10 elastic constants in VASP, 6 runs (96 to 99 atoms): 931 to 2,080 s each on 16 vCPUs (AMD EPYC, Intel Xeon).", "HSE06 levels in VASP, 4 runs (96 to 99 atoms): 199 to 614 s each on 16 vCPUs (AMD EPYC, Intel Xeon).", "r²SCAN optical spectrum in VASP, 4 runs (96 to 99 atoms): 620 to 1,226 s each on 16 vCPUs (AMD EPYC, Intel Xeon).", "r²SCAN response to a field in VASP, 2 runs (96 to 98 atoms): 974 to 4,680 s each on 16 vCPUs (AMD EPYC, Intel Xeon).", "r²SCAN response to a field in VASP (again, by damped steps, as the Born charges had missed their sum rule) (98 atoms): 1,230 s on 16 vCPUs (Intel Xeon).", "r²SCAN+rVV10 force constants in VASP (98 atoms): 874 s on 16 vCPUs (Intel Xeon).", "r²SCAN response to a field in VASP (again, by damped steps, as the Born charges had missed their sum rule), with no result: 4,794 s on 16 vCPUs (AMD EPYC)."]}